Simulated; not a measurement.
{"formula": "PrBO3", "space_group": "Pnma", "property": "infrared spectrum", "method": {"name": "r²SCAN, from the harmonic vibrations at Γ and the Born charges", "program": "our DFT code", "known_error": "In our tests of r²SCAN on 200 measured infrared and Raman lines of 41 crystals, half of the frequencies were within 1.6% and nine in ten within 7%, soft ones worst, but no intensity was compared with a measurement; none of those tests used our PAW files with 4f in the core."}, "notes": ["By symmetry, the optical modes are 9Ag + 6B1g + 9B2g + 6B3g, seen in Raman spectra alone; 8B1u + 5B2u + 8B3u, seen in infrared spectra alone; and 6Au, seen in neither.", "Only a few kinds of bond are examined in naming a mode's motion, so it may also stretch others.", "The lines are at their harmonic, transverse frequencies. Stability away from Γ wasn't calculated. Intensities are areas, averaged over directions and for a mole of the formula as it's written. A relative one has the largest as 100, and is null where symmetry forbids the line. Brackets give the direction of the field that is absorbed. Only the main shares of the kinetic energy are given.", "The remaining notes are on the crystal's structure and ground state.", "Pr is calculated as trivalent, with its 4f electrons held in the core, so their moment and levels are left out. Its PAW file is pslibrary's, regenerated with an added f projector that was set by agreement with VASP.", "Pr's filled 4f level can really lie above the anions' bands, and narrow the gap greatly.", "The gap in r²SCAN is usually too narrow, unless a real 4f level lies inside it."], "caution": "Some of these results are doubtful; see the notes after them.", "structure": {"cell": {"a": 5.799, "b": 5.074, "c": 8.178}, "sites": [["Pr", "4c", 0.2428, 0.25, 0.0846], ["B", "4c", 0.0837, 0.25, 0.7384], ["O", "4c", 0.0992, 0.25, 0.5717], ["O", "8d", 0.0878, 0.0167, 0.8234]], "relaxed_in": "r²SCAN", "starting_structure": "a calculated one from the Materials Project"}, "values": {"infrared_active_lines": 21, "strongest_line_cm-1": 1283, "its_intensity_km_per_mol": 1166, "total_intensity_km_per_mol": 3970, "highest_polar_longitudinal_frequency_cm-1": 1403, "lines": [{"frequency_cm-1": 107, "symmetry": "Au", "relative_intensity": null, "raman_active": false, "kinetic_energy": "Pr 99%"}, {"frequency_cm-1": 108, "symmetry": "B1g", "relative_intensity": null, "raman_active": true, "kinetic_energy": "Pr 83%"}, {"frequency_cm-1": 110, "symmetry": "Ag", "relative_intensity": null, "raman_active": true, "kinetic_energy": "Pr 91%"}, {"frequency_cm-1": 115, "symmetry": "B1u (∥ c)", "relative_intensity": 0, "raman_active": false, "kinetic_energy": "Pr 90%"}, {"frequency_cm-1": 121, "symmetry": "B2u (∥ b)", "relative_intensity": 4, "raman_active": false, "kinetic_energy": "O 93%", "motion": "turns BO₃ groups"}, {"frequency_cm-1": 123, "symmetry": "B3g", "relative_intensity": null, "raman_active": true, "kinetic_energy": "Pr 98%"}, {"frequency_cm-1": 125, "symmetry": "B2g", "relative_intensity": null, "raman_active": true, "kinetic_energy": "Pr 96%"}, {"frequency_cm-1": 145, "symmetry": "Ag", "relative_intensity": null, "raman_active": true, "kinetic_energy": "Pr 97%"}, {"frequency_cm-1": 156, "symmetry": "Au", "relative_intensity": null, "raman_active": false, "kinetic_energy": "O 92%", "motion": "stretches Pr–O"}, {"frequency_cm-1": 173, "symmetry": "B3g", "relative_intensity": null, "raman_active": true, "kinetic_energy": "O 93%", "motion": "turns BO₃ groups"}, {"frequency_cm-1": 177, "symmetry": "B3u (∥ a)", "relative_intensity": 11, "raman_active": false, "kinetic_energy": "Pr 76%, O 19%"}, {"frequency_cm-1": 186, "symmetry": "B1u (∥ c)", "relative_intensity": 21, "raman_active": false, "kinetic_energy": "O 70%, Pr 22%"}, {"frequency_cm-1": 189, "symmetry": "B1g", "relative_intensity": null, "raman_active": true, "kinetic_energy": "O 97%", "motion": "turns BO₃ groups"}, {"frequency_cm-1": 194, "symmetry": "Ag", "relative_intensity": null, "raman_active": true, "kinetic_energy": "O 82%", "motion": "shifts BO₃ groups"}, {"frequency_cm-1": 195, "symmetry": "B2u (∥ b)", "relative_intensity": 9, "raman_active": false, "kinetic_energy": "O 86%", "motion": "turns BO₃ groups"}, {"frequency_cm-1": 195, "symmetry": "B2g", "relative_intensity": null, "raman_active": true, "kinetic_energy": "Pr 100%"}, {"frequency_cm-1": 210, "symmetry": "B3g", "relative_intensity": null, "raman_active": true, "kinetic_energy": "O 90%", "motion": "stretches Pr–O"}, {"frequency_cm-1": 220, "symmetry": "B3u (∥ a)", "relative_intensity": 19, "raman_active": false, "kinetic_energy": "Pr 51%, O 38%"}, {"frequency_cm-1": 226, "symmetry": "Au", "relative_intensity": null, "raman_active": false, "kinetic_energy": "O 92%", "motion": "stretches Pr–O"}, {"frequency_cm-1": 230, "symmetry": "B2u (∥ b)", "relative_intensity": 29, "raman_active": false, "kinetic_energy": "O 82%", "motion": "stretches Pr–O"}, {"frequency_cm-1": 238, "symmetry": "Ag", "relative_intensity": null, "raman_active": true, "kinetic_energy": "O 76%, B 20%", "motion": "shifts BO₃ groups"}, {"frequency_cm-1": 238, "symmetry": "B1g", "relative_intensity": null, "raman_active": true, "kinetic_energy": "O 76%", "motion": "shifts BO₃ groups"}, {"frequency_cm-1": 250, "symmetry": "B3u (∥ a)", "relative_intensity": 0, "raman_active": false, "kinetic_energy": "O 82%, B 18%", "motion": "shifts BO₃ groups"}, {"frequency_cm-1": 261, "symmetry": "B2g", "relative_intensity": null, "raman_active": true, "kinetic_energy": "O 90%", "motion": "turns BO₃ groups"}, {"frequency_cm-1": 269, "symmetry": "B1u (∥ c)", "relative_intensity": 19, "raman_active": false, "kinetic_energy": "O 81%, Pr 17%", "motion": "turns BO₃ groups"}, {"frequency_cm-1": 278, "symmetry": "B1g", "relative_intensity": null, "raman_active": true, "kinetic_energy": "O 97%", "motion": "turns BO₃ groups"}, {"frequency_cm-1": 292, "symmetry": "Au", "relative_intensity": null, "raman_active": false, "kinetic_energy": "O 99%", "motion": "turns BO₃ groups"}, {"frequency_cm-1": 295, "symmetry": "B2g", "relative_intensity": null, "raman_active": true, "kinetic_energy": "O 77%, B 20%", "motion": "shifts BO₃ groups"}, {"frequency_cm-1": 325, "symmetry": "B3g", "relative_intensity": null, "raman_active": true, "kinetic_energy": "O 98%", "motion": "turns BO₃ groups"}, {"frequency_cm-1": 337, "symmetry": "Ag", "relative_intensity": null, "raman_active": true, "kinetic_energy": "O 94%", "motion": "turns BO₃ groups"}, {"frequency_cm-1": 340, "symmetry": "B2g", "relative_intensity": null, "raman_active": true, "kinetic_energy": "O 86%", "motion": "shifts BO₃ groups"}, {"frequency_cm-1": 352, "symmetry": "B3u (∥ a)", "relative_intensity": 0, "raman_active": false, "kinetic_energy": "O 98%", "motion": "turns BO₃ groups"}, {"frequency_cm-1": 358, "symmetry": "B1u (∥ c)", "relative_intensity": 0, "raman_active": false, "kinetic_energy": "O 77%, B 23%", "motion": "shifts BO₃ groups"}, {"frequency_cm-1": 578, "symmetry": "Au", "relative_intensity": null, "raman_active": false, "kinetic_energy": "O 90%", "motion": "bends BO₃ groups"}, {"frequency_cm-1": 589, "symmetry": "B3g", "relative_intensity": null, "raman_active": true, "kinetic_energy": "O 91%", "motion": "bends BO₃ groups"}, {"frequency_cm-1": 591, "symmetry": "B2u (∥ b)", "relative_intensity": 2, "raman_active": false, "kinetic_energy": "O 91%", "motion": "bends BO₃ groups"}, {"frequency_cm-1": 597, "symmetry": "Ag", "relative_intensity": null, "raman_active": true, "kinetic_energy": "O 91%", "motion": "bends BO₃ groups"}, {"frequency_cm-1": 607, "symmetry": "B1g", "relative_intensity": null, "raman_active": true, "kinetic_energy": "O 91%", "motion": "bends BO₃ groups"}, {"frequency_cm-1": 610, "symmetry": "B1u (∥ c)", "relative_intensity": 4, "raman_active": false, "kinetic_energy": "O 91%", "motion": "bends BO₃ groups"}, {"frequency_cm-1": 633, "symmetry": "B2g", "relative_intensity": null, "raman_active": true, "kinetic_energy": "O 95%", "motion": "bends BO₃ groups"}, {"frequency_cm-1": 636, "symmetry": "B3u (∥ a)", "relative_intensity": 0, "raman_active": false, "kinetic_energy": "O 90%", "motion": "bends BO₃ groups"}, {"frequency_cm-1": 702, "symmetry": "B3u (∥ a)", "relative_intensity": 21, "raman_active": false, "kinetic_energy": "B 80%, O 20%", "motion": "bends BO₃ groups"}, {"frequency_cm-1": 703, "symmetry": "Ag", "relative_intensity": null, "raman_active": true, "kinetic_energy": "B 79%, O 21%", "motion": "bends BO₃ groups"}, {"frequency_cm-1": 779, "symmetry": "B2g", "relative_intensity": null, "raman_active": true, "kinetic_energy": "B 79%, O 21%", "motion": "bends BO₃ groups"}, {"frequency_cm-1": 782, "symmetry": "B1u (∥ c)", "relative_intensity": 0, "raman_active": false, "kinetic_energy": "B 76%, O 24%", "motion": "bends BO₃ groups"}, {"frequency_cm-1": 945, "symmetry": "B2g", "relative_intensity": null, "raman_active": true, "kinetic_energy": "O 100%", "motion": "stretches B–O symmetrically"}, {"frequency_cm-1": 953, "symmetry": "B3u (∥ a)", "relative_intensity": 1, "raman_active": false, "kinetic_energy": "O 100%", "motion": "stretches B–O symmetrically"}, {"frequency_cm-1": 955, "symmetry": "B1u (∥ c)", "relative_intensity": 0, "raman_active": false, "kinetic_energy": "O 100%", "motion": "stretches B–O symmetrically"}, {"frequency_cm-1": 957, "symmetry": "Ag", "relative_intensity": null, "raman_active": true, "kinetic_energy": "O 100%", "motion": "stretches B–O symmetrically"}, {"frequency_cm-1": 1252, "symmetry": "Au", "relative_intensity": null, "raman_active": false, "kinetic_energy": "B 74%, O 26%", "motion": "stretches B–O antisymmetrically"}, {"frequency_cm-1": 1267, "symmetry": "B3g", "relative_intensity": null, "raman_active": true, "kinetic_energy": "B 74%, O 26%", "motion": "stretches B–O antisymmetrically"}, {"frequency_cm-1": 1283, "symmetry": "B2u (∥ b)", "relative_intensity": 100, "raman_active": false, "kinetic_energy": "B 76%, O 24%", "motion": "stretches B–O antisymmetrically"}, {"frequency_cm-1": 1289, "symmetry": "B1g", "relative_intensity": null, "raman_active": true, "kinetic_energy": "B 75%, O 25%", "motion": "stretches B–O antisymmetrically"}, {"frequency_cm-1": 1295, "symmetry": "Ag", "relative_intensity": null, "raman_active": true, "kinetic_energy": "B 74%, O 26%", "motion": "stretches B–O antisymmetrically"}, {"frequency_cm-1": 1299, "symmetry": "B1u (∥ c)", "relative_intensity": 99, "raman_active": false, "kinetic_energy": "B 76%, O 24%", "motion": "stretches B–O antisymmetrically"}, {"frequency_cm-1": 1305, "symmetry": "B3u (∥ a)", "relative_intensity": 0, "raman_active": false, "kinetic_energy": "B 72%, O 28%", "motion": "stretches B–O antisymmetrically"}, {"frequency_cm-1": 1393, "symmetry": "B2g", "relative_intensity": null, "raman_active": true, "kinetic_energy": "B 72%, O 28%", "motion": "stretches B–O antisymmetrically"}]}, "ground_state": {"method": "r²SCAN", "program": "our DFT code", "energy_above_hull_meV_per_atom": 0, "magnetic_order_without_4f_moments": "none"}, "notes_on_the_results": {"notes": ["The second strongest line, at 1299 cm⁻¹, is 99% as strong as the strongest, so a small error could make them change places.", "The Born charges, as means over directions and each element's atoms, are 4.07 for Pr, 1.98 for B and −2.02 for O. A line's dipole needn't follow from the mean Born charges, since their principal values run from 0.69 to 2.62 for B and from −2.58 to −1.46 for O.", "The remaining notes are on the crystal's structure and ground state.", "Only estimates put some other structures of this formula higher, so one may still be lower. They rest on stored DFT results in VASP's r²SCAN, shifted by a fit to the scale of our DFT code's r²SCAN. Only the shift depends on structures that a learned potential relaxed."]}, "run_times": {"this_property": ["Our DFT code, r²SCAN DFPT Γ-point phonons, permittivity and Born charges with their ground state (20 atoms, 36 k-points, 144-point k-mesh for the field's response in a reduced basis): 3.3 min on 16 vCPUs (AMD EPYC)."]}}